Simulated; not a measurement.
{"formula": "Sr2Pt4InAs3", "space_group": "P-4m2", "property": "orbital make-up of the electronic states", "method": {"name": "r²SCAN, with Löwdin's projections of the states", "program": "our DFT code", "known_error": "In our tests on 61 crystals, our DFT code and VASP agreed within 0.05 eV on a centre and 1 point on a share nine times in ten, but another choice of orbitals often changes a share by 10 to 60% of itself, and typically moves a centre by 0.1 eV, or by 0.3 for an early metal's d and 0.7 for a metal's p."}, "notes": ["Our DFT code projects the states on free atoms' orbitals, made orthogonal by Löwdin's method, and our own script averages over energy, so counts and shares are approximate.", "A shell's centre is the mean energy of the middle 80% of its filled states, over all its element's atoms, and its marks are the means around their 10% and 90% points. Its count includes its share of the bonds, so a formally empty shell has one too.", "Energies are from the Fermi level, and states are counted down to −12 eV, or −17 for In 5s, In 5p, As 4s and As 4p. A shell may have gaps between its marks, so its centre is a mean and needn't be a level. Weight in a distant band can pull a mark far out, and the centre too.", "Densities of states are of both spins, and are converged to about 5%, except beside narrow peaks and in dips. Those at the Fermi level are averaged over about 0.1 eV, so beside a steep edge they take in its tail.", "The rest of the states lies in shells that aren't named, such as most elements' outer s, or in no orbital, as between the atoms. Most metals' empty p shells aren't projected on, so their neighbours' counts and shares take in part of that weight.", "The empty d shell of Sr is projected on for the shares, and not for the counts.", "The d shell of Sr is wide enough to take in part of the neighbours' states, so its weight at the Fermi level can be too high.", "These states are calculated without spin–orbit coupling, which would split In 5p and Pt 5d."], "structure": {"cell": {"a": 4.451, "c": 10.433}, "sites": [["Sr", "2g", 0, 0.5, 0.2406], ["Pt", "1a", 0, 0, 0], ["Pt", "1b", 0.5, 0.5, 0], ["Pt", "2g", 0, 0.5, 0.64], ["In", "1c", 0.5, 0.5, 0.5], ["As", "1d", 0, 0, 0.5], ["As", "2g", 0, 0.5, 0.8768]], "relaxed_in": "r²SCAN", "starting_structure": "a calculated one from the Alexandria database"}, "values": {"filled_shells": {"Pt 5d": {"electrons_per_atom": 9.0, "centre_eV": -3.49, "lower_mark_eV": -5.4, "upper_mark_eV": -1.5}, "In 5s": {"electrons_per_atom": 1.3, "centre_eV": -6.04, "lower_mark_eV": -8.3, "upper_mark_eV": -1.3}, "In 5p": {"electrons_per_atom": 2.1, "centre_eV": -3.52, "lower_mark_eV": null, "upper_mark_eV": -0.4}, "As 4s": {"electrons_per_atom": 1.7, "centre_eV": -11.73, "lower_mark_eV": -12.7, "upper_mark_eV": -4.4}, "As 4p": {"electrons_per_atom": 3.7, "centre_eV": -4.32, "lower_mark_eV": -6.6, "upper_mark_eV": -0.7}}, "states_at_the_fermi_level_per_eV_per_atom": 0.53, "mean_states_per_eV_per_atom_in_ranges_from_the_fermi_level": {"−1.5 to 0 eV": 0.51, "−0.3 to 0 eV": 0.5, "0 to 0.3 eV": 0.5, "0 to 1.5 eV": 0.36}, "shares_at_the_fermi_level_percent": {"Pt 5d": 35, "As 4p": 28, "Sr 4d": 15, "In 5p": 8, "As 4s": 4, "In 5s": 2, "the rest": 8}, "states_at_the_fermi_level_per_eV_per_atom_of_its_element": {"Sr 4d": 0.41, "Pt 5d": 0.47, "In 5s": 0.089, "In 5p": 0.42, "As 4s": 0.068, "As 4p": 0.5}}, "ground_state": {"method": "r²SCAN", "program": "our DFT code", "energy_above_hull_meV_per_atom": 131, "magnetic_order": "none"}, "notes_on_the_results": {"notes": ["Part of In 5p lies far down, among the s bands, which pull its lower mark down to −9.3 eV, so that isn't given as a value.", "Within 1.5 eV of the Fermi level the density of states, per eV and atom and averaged over about 0.1 eV, is highest (0.68) at −0.95 eV. It stays above half of that from −1.23 to +0.47 eV. Within 1.5 eV of the Fermi level it is lowest (0.24) at the upper end of that range."]}, "run_times": {"this_property": ["Our DFT code, r²SCAN single point with density of states, 2 runs (10 atoms, 256 k-points, 1,575-point k-mesh for the density of states): 23 to 62 s each on 16 vCPUs.", "Of these, the runs added for the analysis of the shells (methods run: r²SCAN) used 6.1 vCPU-minutes.", "Of these, the runs added for the analysis of the Fermi level (methods run: r²SCAN) used 17 vCPU-minutes.", "A calculation may also rest on runs that weren't added for it."]}}